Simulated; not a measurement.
{"formula": "SrMg3SiN4", "space_group": "I4_1/a", "property": "relaxed structure and ground state", "method": {"name": "r²SCAN+rVV10", "program": "dft", "in_general": "The crystal is relaxed with density functional theory in a plane-wave PAW code, using r²SCAN+rVV10, with spin. That is r²SCAN, a meta-GGA functional, with the nonlocal rVV10 term for dispersion forces. DFT starts from a learned potential's guess (PET-MAD or PET-OMat) where that lies near the starting structure, and from the starting structure too where the guess goes far. A few collinear magnetic orders are tried wherever a moment survives, and the relaxation keeps the starting symmetry unless such an order lowers it. All this is at 0 K, for perfectly ordered crystals, without zero-point energy, spin–orbit coupling or a Hubbard U."}, "values": {"volume_Å3_per_atom": 12.4, "density_g_per_cm3": 3.64, "formation_energy_eV_per_atom": -1.235, "cohesive_energy_eV_per_atom": 4.72, "band_gap_eV": 3.16, "least_direct_gap_eV": 3.5, "magnetic_order": "none"}, "structure": {"origin_choice": 2, "cell": {"a": 11.493, "c": 13.519}, "sites": [["Sr", "16f", 0.2395, 0.011, 0.3244], ["Mg", "16f", 0.0034, 0.3899, 0.8204], ["Mg", "16f", 0.021, 0.4101, 0.5604], ["Mg", "16f", 0.0263, 0.4045, 0.0621], ["Si", "16f", 0.0356, 0.4269, 0.3063], ["N", "16f", 0.044, 0.0958, 0.4172], ["N", "16f", 0.0535, 0.0767, 0.1999], ["N", "16f", 0.0806, 0.075, 0.6857], ["N", "16f", 0.0933, 0.0859, 0.9484]], "relaxed_in": "r²SCAN+rVV10", "starting_structure": "a measured one from the Crystallography Open Database", "before_relaxation": {"space_group": "I4_1/a", "origin_choice": 2, "cell": {"a": 11.495, "c": 13.512}, "sites": [["Sr", "16f", 0.2409, 0.0068, 0.3196], ["Mg", "16f", 0.0063, 0.3931, 0.8193], ["Mg", "16f", 0.0213, 0.4104, 0.5607], ["Mg", "16f", 0.0249, 0.4056, 0.0623], ["Si", "16f", 0.0331, 0.4247, 0.3075], ["N", "16f", 0.0473, 0.0947, 0.4196], ["N", "16f", 0.0554, 0.0783, 0.1985], ["N", "16f", 0.0786, 0.0765, 0.6862], ["N", "16f", 0.0904, 0.0852, 0.9469]]}}, "measured": ["Measured at an unlisted temperature: a = 11.495 Å and c = 13.512 Å (Schmiechen et al., Chemistry of Materials, 2014; COD 4001936). The relaxed volume is the same. In the measured cell, the relaxed fractional coordinates put every atom within 0.09 Å of its measured place."], "notes_on_the_results": {"notes": ["Relaxed SrMg₃SiN₄: space group I4_1/a, 72 atoms in the primitive cell, 12.40 Å³ per atom, 3.64 g/cm³", "Neighbours: Sr has 8 N (7 at 2.63 to 2.96 and 1 at 3.42 Å), 7 Mg at 3.17 to 3.37 Å, 3 Si (1 at 3.20, 1 at 3.21 and 1 at 3.25 Å) and 2 Sr at 3.39 Å [3 more N at 3.70 to 3.81 Å]. Mg1 has 5 N (4 at 2.06 to 2.24 and 1 at 2.79 Å) and 1 Si at 2.75 Å. Mg2 has 4 N at 1.99 to 2.17 Å [MgN₄, with angles of 83 to 124°]. Mg3 has 4 N at 2.06 to 2.23 Å [MgN₄, with angles of 96 to 121°]. Si has 4 N (1 at 1.76, 2 at 1.77 and 1 at 1.78 Å) [SiN₄ tetrahedron, angles 104 to 116°]. N1 has 1 Si at 1.77 Å, 4 Mg (3 at 2.06 to 2.17 and 1 at 2.79 Å) and 2 Sr at 2.75 and 3.42 Å. N2, N3 and N4 have 1 Si at 1.76 to 1.78 Å, 3 Mg at 1.99 to 2.24 Å and 2 Sr at 2.63 to 2.96 Å. The shortest Mg–Mg distance is 2.68 Å and Mg–Si 2.68 Å.", "Formation energy: −1.235 eV per atom, from fcc Sr (space group Fm-3m, ferromagnetic in r²SCAN+rVV10, unlike the real metal; the moments lower it by about 8 meV per atom), hcp Mg (space group P6_3/mmc), Si (space group Fd-3m) and N₂ molecules.", "Magnetism: no moments survive from a start with parallel spins.", "Band gap (r²SCAN+rVV10): 3.16 eV, indirect, from a point near k = (0, 0, 0.83) to Γ. The least direct gap is 3.50 eV, at a point near k = (0, 0, 0.17). Here k is in the reciprocal axes of the conventional cell."]}, "run_times": {"this_calculation": ["The learned potential PET-MAD, first guess at the structure, which DFT may not use (72 atoms): 14 s on 4 vCPUs (AMD EPYC).", "r²SCAN+rVV10 single point, 2 runs (72 atoms): 25 s (16 k-points, spin-polarised) and 37 s (4×4×4 k-mesh) on 16 vCPUs (AMD EPYC).", "r²SCAN+rVV10 relaxation (72 atoms, 16 k-points, 5 steps): 37 s on 16 vCPUs (AMD EPYC).", "r²SCAN+rVV10 single point with band energies, 3 runs (72 atoms, 16 k-points): from 25 s (bands at 6 k-points) to 36 s (bands at 14 k-points) on 16 vCPUs, summing to 92 s.", "Together these used 52 vCPU-minutes."]}}